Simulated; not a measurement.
{"formula": "Pb2CoNpO8", "space_group": "Cmmm", "property": "relaxed structure and formation energy", "method": {"name": "r²SCAN+U (U = 2.3 eV on Co and 1 eV on Np)", "program": "dft", "known_error": "On 18 oxides and halides of Np and Pu in our tests, each left out of the fit of its elements' energies, it missed measured formation enthalpies by 0.04 eV per atom on average, but, partly against estimated enthalpies, it put some halides 0.05 to 0.27 too low."}, "notes": ["A learned potential took the relaxation's first steps, and DFT finished it. No distortion of lower symmetry was looked for, except any that an order of spins or orbitals brings, so the crystal may be unstable against one.", "The values with spin–orbit coupling rest on a further run, with no atom moved and the spins started along c. All the others leave it out. Without spin–orbit coupling, the formation energy of a compound of Pb or Bi is probably too low.", "The hull is built from a list of measured and predicted phases of these elements, in the same method. Most of those were relaxed by a learned potential and then loosely by DFT, which in a few left the potential's cell as it was.", "The energies of the metals with a U, and of O₂, F₂ and Cl₂, each have a shift that is fitted to measured formation enthalpies.", "A label such as O1 counts that element's sites, in the structure's order.", "The formation energy is relative to fcc Pb, Co's fitted energy, Np's fitted energy and O₂'s fitted energy.", "Our list of phases has no other structure of this formula, so none was compared.", "The moments on neptunium are the spins alone, without the orbital moment, which opposes the spin and is usually as large or larger. The real moments on neptunium, and their order, may be quite different, or they may vanish.", "Neptunium has no stable isotope, so this crystal is radioactive.", "Its gap is called direct or indirect in the zone of the magnetic cell, which is twice as large as the crystal's primitive cell and folds its bands.", "The formation energy isn't corrected for spin–orbit coupling.", "In our tests on oxides, the gap in r²SCAN with a U missed measured ones by 0.5 eV on average, and was about as often too wide as too narrow.", "r²SCAN+U can choose the wrong magnetic order, or give one to a crystal that really has none."], "caution": "Some of these results are doubtful; see the notes after them.", "structure": {"cell": {"a": 7.045, "b": 7.092, "c": 6.495}, "sites": [["Pb", "4k", 0, 0, 0.2415], ["Co", "2b", 0.5, 0, 0], ["Np", "2c", 0.5, 0, 0.5], ["O", "4g", 0.2059, 0, 0], ["O", "4h", 0.1933, 0, 0.5], ["O", "8n", 0, 0.3144, 0.2636]], "relaxed_in": "r²SCAN+U (U = 2.3 eV on Co and 1 eV on Np)", "before_relaxation": {"source": "a calculated one from the Alexandria database", "space_group": "Cmmm", "cell": {"a": 7.119, "b": 7.204, "c": 6.569}, "sites": [["Pb", "4k", 0, 0, 0.2416], ["Co", "2b", 0.5, 0, 0], ["Np", "2c", 0.5, 0, 0.5], ["O", "4g", 0.2085, 0, 0], ["O", "4h", 0.1958, 0, 0.5], ["O", "8n", 0, 0.3166, 0.2654]]}}, "values": {"formation_energy_eV_per_atom": -1.685, "energy_above_hull_meV_per_atom": 60, "band_gap_eV": 1.43, "gap_is_direct": true, "least_direct_gap_eV": 1.43, "density_g_per_cm3": 8.58, "volume_Å3_per_atom": 13.52, "magnetic_order": "antiferromagnetic", "kind_of_order_is_decided_in_this_method": true, "net_moment_μB_per_formula_unit": 0.0, "band_gap_with_spin_orbit_eV": 1.35, "dimensions_of_bonding": 3, "is_polar": false, "nearest_neighbours_Å": {"Np–O": 2.02, "Co–O": 2.07, "Pb–O": 2.14}, "neighbours": {"Pb": "6 O (2 at 2.14, 2 at 2.16 and 2 at 2.23 Å) [PbO₆ octahedron, angles 78 to 98°]", "Co": "6 O (2 at 2.07 and 4 at 2.16 Å) [CoO₆ octahedron, angles 75 to 105°]", "Np": "6 O (4 at 2.02 and 2 at 2.16 Å) [NpO₆ octahedron, angles 81 to 99°]", "O1": "1 Co at 2.07 Å and 2 Pb at 2.14 Å", "O2": "1 Np at 2.16 Å and 2 Pb at 2.16 Å", "O3": "1 Np at 2.02 Å, 1 Co at 2.16 Å and 1 Pb at 2.23 Å"}, "shortest_distances_of_other_pairs_Å": {"Pb–Pb": 3.14, "Co–Np": 3.25, "Pb–Co": 3.86, "Pb–Np": 3.9}, "lowest_mixture_of_other_formulas": [{"formula": "PbNpO4", "space_group": "Pbcm", "share_of_atoms": 0.5, "formation_energy_eV_per_atom": -2.451, "structure_is_by_analogy": true}, {"formula": "PbO2", "space_group": "P4_2/mnm", "share_of_atoms": 0.25, "formation_energy_eV_per_atom": -1.063, "structure_is_from": "the Materials Project"}, {"formula": "Co3O4", "space_group": "Fd-3m", "share_of_atoms": 0.194, "formation_energy_eV_per_atom": -1.309, "structure_is_from": "the Materials Project"}, {"formula": "O2", "share_of_atoms": 0.056}], "energy_above_that_mixture_meV_per_atom": 60}, "notes_on_the_results": {"notes": ["Through its 6 O, Pb shares edges with 2 Pb, and corners with 4 Co and 4 Np. Through its 6 O, Co shares edges with 2 Np, and corners with 8 Pb. Through its 6 O, Np shares edges with 2 Co, and corners with 8 Pb.", "Occupations of the d and f shells' natural orbitals, out of 1 for each spin, with U = 2.3 eV on Co and 1 eV on Np: Co, majority 1.00 × 2, 0.99 × 2, 0.97 and minority 0.99, 0.97, 0.12 × 2, 0.04; Np, majority 1.00, 0.43, 0.40, 0.27, 0.17, 0.11, 0.10 and minority 0.29, 0.28, 0.20, 0.16, 0.11 × 2, 0.00. These 5f orbitals are found without spin–orbit coupling, which would mix them, so the real states are combinations of them.", "The electrons with a U may settle in several states, and this is the lowest that a search found in this cell."]}, "run_times": {"relaxation_and_ground_state": ["The learned potential PET-OMat, first guess at the structure, which DFT may not use (12 atoms): 7 s on 4 vCPUs (AMD EPYC).", "r²SCAN+U single point, 16 runs: from 13 s (12 atoms, 32 k-points, light settings) to 88 s (12 atoms, 256 k-points, spin-polarised) on 4 vCPUs (Intel Xeon), summing to 9.8 min.", "r²SCAN+U single point, 2 runs (spin-polarised): 46 s (12 atoms, 72 k-points) and 2.1 min (24 atoms, 128 k-points) on 16 vCPUs (Intel Xeon).", "r²SCAN+U search for the lowest filling of the orbitals, 2 runs (spin-polarised, light settings): 23 s (24 atoms, 8 k-points) and 45 s (12 atoms, 3×3×3 k-mesh) on 4 vCPUs (Intel Xeon).", "r²SCAN+U relaxation, 2 runs (spin-polarised): 71 s (12 atoms, 72 k-points, 7 steps) and 2.1 min (24 atoms, 128 k-points, 4 steps) on 16 vCPUs.", "r²SCAN+U single point with band energies, 3 runs (24 atoms, spin-polarised): from 24 s (16 k-points, bands at 12 k-points) to 89 s (128 k-points, bands at 93 k-points) on 16 vCPUs (Intel Xeon), summing to 3.2 min.", "r²SCAN+U+SOC single point with band energies (24 atoms, 16 k-points, bands at 12 k-points): 4.2 min on 16 vCPUs (Intel Xeon).", "Together these used 4.4 vCPU-hours."]}}